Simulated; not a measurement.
{"formula": "Gd2Rh5B4", "space_group": "Fmmm", "property": "Bader charges", "method": {"name": "r²SCAN, with Bader's analysis of the density", "program": "our DFT code", "known_error": "In our tests on over 100 crystals, our DFT code's and VASP's mean charges of an element differed by 0.01 e in the median, and by about 0.3 e at most, in perchlorates, where our DFT code's match a calculation with all the electrons."}, "notes": ["Sites are numbered by element in the order of the structure's list, and are given only where an element's atoms differ by 0.05 e or more.", "A Bader charge is not an oxidation state: in a salt it's usually smaller, and in an alloy it also counts how the atoms share the space.", "Our own script averages the atoms' charges, and gives any maximum of the density on a bond between two like atoms of a non-metal or metalloid to those atoms.", "Electrons between the atoms, as in an electride, count as an atom's unless the density has a maximum there.", "The remaining notes are on the crystal's structure and ground state.", "r²SCAN can choose the wrong magnetic order in a metal."], "structure": {"cell": {"a": 5.444, "b": 9.757, "c": 11.285}, "sites": [["Gd", "8i", 0, 0, 0.3566], ["Rh", "4a", 0, 0, 0], ["Rh", "8e", 0.25, 0.25, 0], ["Rh", "8f", 0.25, 0.25, 0.25], ["B", "16m", 0, 0.1574, 0.132]], "relaxed_in": "r²SCAN", "starting_structure": "a calculated one, made by putting other elements into a structure from the Materials Project or the Crystallography Open Database and relaxing it with the learned potential PET-OMat"}, "values": {"mean_charges_e": {"Gd": 1.63, "Rh": -0.55, "B": -0.14}, "charges_of_unlike_sites_e": {"Rh1": -0.65, "Rh2": -0.38, "Rh3": -0.66}, "mean_basin_volumes_Å3": {"Gd": 16.5, "Rh": 16.4, "B": 8.7}}, "ground_state": {"method": "r²SCAN", "program": "our DFT code", "energy_above_hull_meV_per_atom": 0, "magnetic_order": "ferromagnetic"}, "run_times": {"this_property": ["Our DFT code, r²SCAN single point with Bader charges (11 atoms, 768 k-points, spin-polarised): 59 s on 16 vCPUs (Intel Xeon)."]}}